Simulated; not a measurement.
{"formula": "Hf2SnF11", "space_group": "Ibam", "property": "Mössbauer parameters", "of": {"nucleus": "119Sn"}, "method": {"name": "r²SCAN", "program": "dft", "known_error": "In our tests its isomer shifts missed 27 measured ones by 0.12 mm/s on average, and its splittings were typically a quarter off, and too large for tin(II)."}, "notes": ["The parameters are for atoms at rest. Velocities are for the γ ray of 23.87 keV. The splitting has the sign of eQVzz, for the excited level's tabulated quadrupole moment Q of −132 mb (Stone, IAEA, INDC(NDS)-0833, 2021).", "The hyperfine field rests on the calculated magnetic order, leaves out its orbital and dipolar parts, and isn't given as a value. At Sb in Pd₂MnSb it was 15% too large (Phys. Rev. C 13, OSTI 7362589).", "The isomer shift is against CaSnO₃ or SnO₂, from the density at the nucleus by a straight line that is fitted to the measured shifts of 27 sites. How well it ranks similar crystals hasn't been tested.", "Spin–orbit coupling is left out, which can move the gradients at and beside Hf and Sn. In our tests it moved some heavy elements' by next to nothing, and Bi's in Bi₂Se₃ by over half.", "The gradients are those of the magnetic state, whose order, uneven filling of the orbitals or slight distortion can give a site a gradient or an asymmetry that the structure's symmetry forbids.", "The remaining notes are on the crystal's structure and ground state.", "r²SCAN can choose the wrong magnetic order, or give one to a crystal that really has none."], "caution": "The crystal's structure or ground state is in some doubt; see the notes after the results.", "structure": {"cell": {"a": 7.694, "b": 9.847, "c": 10.485}, "sites": [["Hf", "8j", 0.1373, 0.3186, 0], ["Sn", "4a", 0, 0, 0.25], ["F", "4d", 0.5, 0, 0], ["F", "8j", 0.1278, 0.7187, 0], ["F", "16k", 0.103, 0.1822, 0.1425], ["F", "16k", 0.2296, 0.0732, 0.3662]], "relaxed_in": "r²SCAN", "starting_structure": "a calculated one from the Alexandria database"}, "values": {"sites": {"Sn": {"isomer_shift_mm_per_s": 2.31, "quadrupole_splitting_mm_per_s": -0.31, "Vzz_1e21_V_per_m2": 3.72, "asymmetry": 0.16, "Vzz_axis": "along c", "contact_hyperfine_field_T": null}}}, "ground_state": {"method": "r²SCAN", "program": "dft", "energy_above_hull_meV_per_atom": 112, "magnetic_order": "antiferromagnetic"}, "notes_on_the_results": {"notes": ["At Sn the calculation gives a contact hyperfine field of size 1044.0 T.", "By Löwdin's projections, Sn's valence shell holds 1.30 s and 1.05 p electrons, of which the p orbital along the axis of Vzz holds 0.33 electrons, and the two across it 0.36 each on average. These counts move charge from anions to cations, so they compare only between sites with like neighbours, and to about 0.03 electron. In our tests an imbalance of under 0.2 electron followed the gradient poorly. In a few test crystals an s electron was worth about +3.6 mm/s of shift, and a p electron −0.4.", "The remaining notes are on the crystal's structure and ground state.", "Where a spin is spread over several atoms, as here, the gap in r²SCAN was typically about half of HSE06's in our tests.", "By the formula's charges, its Sn has a partly filled s shell, so in the real crystal those ions may split into two valences, and have no moments. In our tests the lowest forms of BaBiO₃, SrBiO₃ and BiO₂ had two Bi sites and no moments."]}, "run_times": {"this_property": ["r²SCAN single point with electric field gradients (56 atoms, 128 k-points, spin-polarised): 2.1 min on 16 vCPUs (AMD EPYC).", "r²SCAN single point (56 atoms, 128 k-points, spin-polarised): 2.5 min on 16 vCPUs (AMD EPYC).", "Together these used 74 vCPU-minutes."]}}